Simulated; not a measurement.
{"formula": "Na2AgTiF8", "space_group": "Cmmm", "property": "band gap", "method": {"name": "HSE06, without phonons or spin–orbit coupling", "program": "dft", "known_error": "We have no test on such magnets, and in our tests on 44 magnetic insulators of 3d metals HSE06 missed the measured gap by 0.7 eV on average."}, "notes": ["Whether the gap is direct is judged in the zone of the magnetic cell, which is twice as large as the crystal's primitive cell and folds its bands.", "The remaining notes are on the crystal's structure and ground state.", "r²SCAN can choose the wrong magnetic order, or give one to a crystal that really has none."], "values": {"band_gap_eV": 3.01, "gap_type": "indirect", "least_direct_gap_eV": 3.05, "sizes_of_the_largest_moments_within_atomic_spheres_μB": {"Ag": 0.57, "F": 0.12}}, "structure": {"cell": {"a": 6.825, "b": 7.115, "c": 6.854}, "sites": [["Na", "4k", 0, 0, 0.2531], ["Ag", "2b", 0.5, 0, 0], ["Ti", "2c", 0.5, 0, 0.5], ["F", "4g", 0.2072, 0, 0], ["F", "4h", 0.2273, 0, 0.5], ["F", "8n", 0, 0.319, 0.2994]], "relaxed_in": "r²SCAN", "starting_structure": "a calculated one from the Alexandria database"}, "ground_state": {"method": "r²SCAN", "program": "dft", "energy_above_hull_meV_per_atom": 37, "band_gap_eV": 1.28, "magnetic_order": "antiferromagnetic"}, "run_times": {"this_property": ["HSE06 single point with band energies (24 atoms, 24 k-points, bands at 5 k-points, spin-polarised): 44 s on 16 vCPUs (AMD EPYC)."]}}